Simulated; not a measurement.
{"formula": "Ba3SrTi4O12", "space_group": "I4mm", "property": "surface energy and band edges", "of": {"face": "(1 1 2)", "terminations": ["half a plane of O, with 2 O at 0.78 Å and Ba2Ti2 at 0.91 Å beneath it as cut", "half a plane of O, with BaSrTi2 at 0.72 Å beneath it as cut"]}, "method": {"name": "r²SCAN on a slab", "program": "dft"}, "notes": ["The cut leaves half of one plane on each side, and a face that ends in a whole plane can have very different values.", "The slab's two sides differ, so its energy and stress are their means, and any pair of numbers is in the order of the terminations.", "The slab is bare and stoichiometric. A learned potential (PET-OMat) chose its cut.", "The remaining notes are on the crystal's structure and ground state.", "The gap in r²SCAN is typically 20 to 30% too narrow, by our tests."], "caution": "Some of these results are doubtful; see the notes after them.", "structure": {"cell": {"a": 7.912, "c": 8.123}, "sites": [["Ba", "2a", 0, 0, 0], ["Ba", "4b", 0, 0.5, 0.0006], ["Sr", "2a", 0, 0, 0.5089], ["Ti", "8c", 0.2492, 0.2492, 0.2591], ["O", "8c", 0.2466, 0.2466, 0.4848], ["O", "8d", 0.2476, 0, 0.7399], ["O", "8d", 0.2492, 0, 0.2408]], "relaxed_in": "r²SCAN", "starting_structure": "an ordered model of a disordered alloy, made by putting other elements into a structure from the Materials Project or the Crystallography Open Database and relaxing it with the learned potential PET-OMat", "slab": {"atoms": 120, "thickness_A": 19.7, "surface_cell": {"a": 6.91, "b": 11.19, "gamma": 90.0}}}, "values": {"mean_surface_energy_J_per_m2": null, "ionisation_energy_eV": null, "electron_affinity_eV": null}, "ground_state": {"method": "r²SCAN", "program": "dft", "energy_above_hull_meV_per_atom": 6, "magnetic_order": "none"}, "notes_on_the_results": {"notes": ["As cut, the slab has an electric field inside, from a polar cut or from charge that passes between its sides, and it wasn't relaxed. Another termination of this face needn't have one. Such a field tilts a slab's levels, and makes its energy depend on its thickness. So its figures are unreliable, and none is given as a value.", "The cut breaks 19.4 Ba–O (2.78 to 2.91 Å), 10.3 Ti–O (1.83 to 2.23 Å) and 6.5 Sr–O (2.71 to 2.94 Å) bonds per nm², for the two new faces together."], "on_the_method": {"known_error": "None applies, since it gives no value."}}, "run_times": {"this_property": ["The learned potential PET-OMat, first guess at the structure, which DFT may not use (20 atoms): 9 s on 4 vCPUs (Intel Xeon).", "The learned potential PET-OMat, screening and relaxations of candidate slabs, 6 runs (at most 128 atoms): from 74 s (1 face) to 5.7 min (13 faces) on 16 vCPUs (Intel Xeon), summing to 15 min.", "r²SCAN single point, 19 runs: from 21 s (40 atoms, 9 k-points, cell with vacuum) to 8.9 min (120 atoms, 40 k-points, cell with vacuum) on 16 vCPUs (AMD EPYC), summing to 42 min.", "r²SCAN single point, 8 runs: from 14 s (20 atoms, 45 k-points) to 47 s (60 atoms, 4 k-points, cell with vacuum) on 4 vCPUs (AMD EPYC), summing to 3.2 min.", "r²SCAN relaxation in a fixed cell, 4 runs (cell with vacuum): from 39 s (40 atoms, 9 k-points, 7 steps) to 1.7 min (100 atoms, 6 k-points, 10 steps) on 16 vCPUs (AMD EPYC), summing to 3.9 min.", "r²SCAN single point with band energies, 2 runs (9 k-points, cell with vacuum): 60 s (60 atoms, bands at 20 k-points) and 1.9 min (100 atoms, bands at 16 k-points) on 16 vCPUs (AMD EPYC).", "r²SCAN single point with band energies, 2 runs (20 atoms, bands at 1 k-point): 9 s (32 k-points) and 9 s (3×3×3 k-mesh) on 4 vCPUs (AMD EPYC).", "HSE06 single point (20 atoms, 32 k-points): 22 s on 16 vCPUs (AMD EPYC).", "HSE06 single point, 2 runs (4 k-points, cell with vacuum): 7.5 min (40 atoms) and 14 min (60 atoms) on 16 vCPUs (AMD EPYC).", "Together these used 23 vCPU-hours.", "These runs were for 8 cuts of its faces together."]}}